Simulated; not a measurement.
{"formula": "Mg2HfRh5B2", "space_group": "P4/mbm", "property": "optical response and colour of a metal", "method": {"name": "r²SCAN", "program": "dft", "known_error": "In our tests on 21 metals, its reflectance near 633 nm missed the measured one by 4 percentage points in the median, but by 19 to 28 in copper, TiN and AuAl₂, and in an earlier test by 38 in VN."}, "notes": ["The spectrum is that of independent particles, without local fields or spin–orbit coupling. The free electrons' damping isn't calculated, but taken as 0.1 eV. The transitions between bands are smeared by 0.1 eV, and their lifetimes, which would smooth peaks and dips, are left out.", "A reflectance is a flat surface's at normal incidence, and the colour is that of its mirror reflection in daylight. They and ε are means over polarisations. The film is free-standing and has that mean ε, and the sunlight is AM1.5G. The sphere is far smaller than the wavelength, and a value for a range is a mean over photon energy.", "The lowest plasmon is taken as the first energy at which ε₁ rises through zero with an ε₂ under 2, or under 5 if that zero is sharp. The strongest peak of energy loss can lie far higher. Over 8 eV ε₁ often grazes zero, so the plasmon can be many eV wide, and another zero could have counted. Its energy hasn't been tested against measurement."], "values": {"unscreened_plasma_energy_of_free_electrons_eV": 3.41, "least_unscreened_plasma_energy_over_polarisations_eV": 2.95, "polarisation_of_plasmon_and_onset": "along c", "lowest_plasmon_eV": 16.73, "interband_onset_eV": null, "reflectance_percent": {"450 nm": 45, "550 nm": 48, "633 nm": 49, "650 nm": 49}, "permittivity_at_633_nm": {"ε1": 2.8, "ε2": 19}, "interband_ε2": {"0.5 eV": 101, "0.75 eV": 41, "1 eV": 22, "1.25 eV": 18, "1.5 eV": 18, "2 eV": 19, "3 eV": 13, "5 eV": 10}, "colour_CIELAB": {"L*": 75, "a*": 1, "b*": 3, "C*": 3}, "sunlight_absorbed_by_an_opaque_piece_percent": 45, "daylight_through_a_10_nm_film_percent": 28, "width_of_hyperbolic_range_eV": 0.0, "absorption_of_a_small_sphere_in_water_um2_per_um3": {"400 to 700 nm": 16, "700 to 1350 nm": 6.7}, "mean_interband_ε2_from_800_to_2500_nm": 34}, "structure": {"cell": {"a": 9.523, "c": 2.996}, "sites": [["Mg", "4g", 0.1768, 0.6768, 0], ["Hf", "2a", 0, 0, 0], ["Rh", "2c", 0, 0.5, 0.5], ["Rh", "8j", 0.0713, 0.2225, 0.5], ["B", "4g", 0.3786, 0.8786, 0]], "relaxed_in": "r²SCAN", "starting_structure": "a calculated one from the Alexandria database"}, "ground_state": {"method": "r²SCAN", "program": "dft", "energy_above_hull_meV_per_atom": 65, "magnetic_order": "none"}, "notes_on_the_results": {"notes": ["The free electrons' plasma energy is 3.41 eV (3.0 across c and 4.2 along c). The plasmon is given for light polarised along c, where the crystal conducts best. That polarisation's ε₁ first rises through zero at 1.85 eV, but with an ε₂ of 10 that is too damped to count as a plasmon. The lowest zero that is sharp, or has little loss, is the plasmon at 16.73 eV.", "For light polarised along c, the ε₂ of the transitions between bands is already over 1 at 0.3 eV, the lowest energy that is looked at, so no onset is given. A clear window, in which it stays under 1 just above the plasmon, is looked for only where the plasmon lies under 5 eV.", "At 633 nm, by axis, ε is 3.2 + 23i across c and 1.9 + 11i along c. Depending on the polarisation, it reflects 54% across c and 40% along c, a contrast of 14 points.", "The absorption of a small sphere of it in water has no strong, clear peak between 0.5 and 5 eV, but rises to 43 μm² per μm³ by 5 eV. The sphere's plasmon needs ε₁ near −3.5 and a small ε₂.", "From 1.15 eV to 1.84 eV, ε₁ is negative for one polarisation and positive for another, and that is the widest of several such stretches. But to count as hyperbolic it has to be larger in size than ε₂ in both, and no such range is 0.05 eV wide. Within that stretch it comes nearest at 1.48 eV, where ε is 6.4 + 21i across c and −9.0 + 13i along c."]}, "run_times": {"this_property": ["r²SCAN single point with independent-particle optics (20 atoms, 256 k-points, 283 bands, k·p interpolation between the k-points): 4.4 min on 4 vCPUs (Intel Xeon)."]}}